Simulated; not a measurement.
{"formula": "K2SeBr6", "space_group": "P4/mnc", "property": "surface energy and band edges", "of": {"face": "(2 0 1)", "termination": "half a plane of Br, with half a plane of Br at 0.61 Å, half a plane of K2Br2 at 1.18 Å, half a plane of Br at 1.70 Å, Se at 2.01 Å, half a plane of Br at 2.31 Å and K2Br2 at 2.86 Å beneath it as cut"}, "method": {"name": "r²SCAN+rVV10 on a slab, with HSE06 for the band edges that are marked so", "program": "dft", "known_error": "In our tests on ten faces, ionisation energies were on average 0.4 eV off in HSE06 and 0.8 in r²SCAN, and up to 1.1 and 1.7 too low (MgO), and seven faces' affinities 0.3 and 0.4 eV off on average, and up to 0.9 and 1.2; the surface energy is untested."}, "notes": ["The cut isn't flat, but goes round some atoms.", "The cut breaks 14.8 K–Br (3.40 to 4.02 Å) bonds per nm², for the two new faces together.", "The slab is bare and stoichiometric. A learned potential (PET-OMat) chose its cut and starting positions, from which r²SCAN+rVV10 relaxed it, with its middle held. A reconstruction may have been missed.", "The remaining notes are on the crystal's structure and ground state.", "The gap of a halide in r²SCAN+rVV10 is typically 25 to 35% too narrow, by our tests."], "values": {"surface_energy_J_per_m2": 0.18, "ionisation_energy_eV": 6.74, "electron_affinity_eV": 4.73, "ionisation_energy_hse06_eV": 6.98, "electron_affinity_hse06_eV": 4.51, "gap_at_face_eV": 2.0, "tensile_surface_stress_averaged_over_directions_N_per_m": 0.1, "outer_atoms_move_out_from_slab_middle_A": {"Br": -0.1}}, "structure": {"cell": {"a": 7.163, "c": 10.763}, "sites": [["K", "4d", 0, 0.5, 0.25], ["Se", "2a", 0, 0, 0], ["Br", "4e", 0, 0, 0.2403], ["Br", "8h", 0.2053, 0.2957, 0]], "relaxed_in": "r²SCAN+rVV10", "starting_structure": "a calculated one from the Materials Cloud three-dimensional crystals database, as copied in the data set Massive Atomic Diversity", "slab": {"atoms": 90, "thickness_A": 17.0, "surface_cell": {"a": 7.16, "b": 22.69, "gamma": 90.0}}}, "ground_state": {"method": "r²SCAN+rVV10", "program": "dft", "energy_above_hull_meV_per_atom": 0, "magnetic_order": "none"}, "run_times": {"this_property": ["The learned potential PET-OMat, first guess at the structure, which DFT may not use (18 atoms): 10 s on 4 vCPUs (AMD EPYC).", "The learned potential PET-OMat, screening and relaxations of candidate slabs, 3 runs (at most 128 atoms): from 1.7 min (1 face) to 7.8 min (12 faces) on 16 vCPUs (AMD EPYC), summing to 12 min.", "r²SCAN+rVV10 relaxation in a fixed cell, 6 runs (cell with vacuum, 5 steps): from 28 s (36 atoms, 6 k-points) to 70 s (90 atoms, 3 k-points) on 16 vCPUs (AMD EPYC), summing to 4.6 min.", "r²SCAN+rVV10 single point, 7 runs (cell with vacuum): from 18 s (36 atoms, 6 k-points) to 47 s (90 atoms, 3 k-points) on 16 vCPUs, summing to 3.1 min.", "r²SCAN+rVV10 single point, 5 runs: from 14 s (18 atoms, 24 k-points) to 39 s (36 atoms, 4 k-points, cell with vacuum) on 4 vCPUs (AMD EPYC), summing to 1.9 min.", "r²SCAN+rVV10 single point with band energies, 3 runs (cell with vacuum): from 45 s (54 atoms, 6 k-points, bands at 14 k-points) to 2.0 min (90 atoms, 3 k-points, bands at 10 k-points) on 16 vCPUs (AMD EPYC), summing to 3.6 min.", "r²SCAN+rVV10 single point with band energies, 2 runs (18 atoms, bands at 1 k-point): 12 s (18 k-points) and 19 s (32 k-points) on 4 vCPUs (AMD EPYC).", "HSE06 single point (18 atoms, 32 k-points): 23 s on 32 vCPUs (AMD EPYC).", "HSE06 single point, 3 runs (cell with vacuum): from 40 s (36 atoms, 2 k-points) to 1.9 min (54 atoms, 2 k-points) on 16 vCPUs (AMD EPYC), summing to 3.6 min.", "Together these used 7.7 vCPU-hours.", "These runs were for 3 cuts of its faces together."]}}